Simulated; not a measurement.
{"formula": "CoCrO4", "space_group": "Cmcm", "property": "quasiparticle band gap", "method": {"name": "G₀W₀ from r²SCAN, without phonons or spin–orbit coupling, but for the values that name the coupling", "program": "VASP 6.6.1", "known_error": "In our tests on 16 magnetic insulators of 3d metals, G₀W₀ from r²SCAN missed the measured gap, mostly an optical one, by 0.35 eV on average and by 1.1 at worst, and was usually too narrow."}, "notes": ["The d orbitals of Co are filled as in the ground state, but neither r²SCAN nor G₀W₀ has a U.", "Whether the gap is direct is judged in the zone of the magnetic cell, which is twice as large as the crystal's primitive cell and folds its bands.", "VASP gives the quasiparticle levels, in the ground state's magnetic order, and our own scripts extrapolate them in k-points and basis and interpolate them between k-points.", "The remaining notes are on the crystal's structure and ground state.", "r²SCAN+U can choose the wrong magnetic order, or give one to a crystal that really has none."], "caution": "Some of these results are doubtful; see the notes after them.", "values": {"band_gap_eV": 1.86, "gap_type": "indirect, but nearly direct", "least_direct_gap_eV": 1.9, "numerical_error_eV": 0.19, "band_gap_with_spin_orbit_eV": 1.87, "band_gap_in_r²SCAN_eV": 0.9, "quasiparticle_weight_at_valence_top": 0.61, "quasiparticle_weight_at_conduction_bottom": 0.64}, "structure": {"cell": {"a": 5.504, "b": 8.242, "c": 6.291}, "sites": [["Co", "4a", 0, 0, 0], ["Cr", "4c", 0, 0.359, 0.25], ["O", "8f", 0, 0.2455, 0.0418], ["O", "8g", 0.2527, 0.4753, 0.25]], "relaxed_in": "r²SCAN+U (U = 2.3 eV on Co and 1 eV on Cr)", "starting_structure": "a measured one from the Crystallography Open Database"}, "ground_state": {"method": "r²SCAN+U", "program": "our DFT code", "energy_above_hull_meV_per_atom": 0, "band_gap_eV": 1.77, "magnetic_order": "antiferromagnetic"}, "notes_on_the_results": {"notes": ["Other k-points, in another valley or along a flat band, lie so near an edge in energy that whether the gap is direct is too close to tell.", "In r²SCAN+U the conduction-band bottom lies elsewhere.", "By their charge within the atoms' spheres, the states at the top are 70% Co d and 18% O p, and those at the bottom 48% Co d and 31% Cr d. In these runs r²SCAN's own gap is 0.90 eV. The electrons' permittivity ε∞, in the RPA on r²SCAN's orbitals, is 5.9 on the finest mesh. The quasiparticles' weights Z are 0.61 at the top and 0.64 at the bottom.", "Convergence: meshes of 8 and 12 k-points, with the screening and the empty bands cut off at 100 eV, put the two edge states 2.14 eV apart. Extrapolating the mesh changes that by +0.01 eV, and extrapolating the basis by −0.29 eV. These steps are numerical, and only their sum is G₀W₀'s gap. The basis's effect was found on a coarse mesh, in the chemical cell with parallel spins, with cutoffs of up to 380 eV, and carried to these states by a fit on their orbitals. The gap's numerical error is about ±0.19 eV, mostly from the basis.", "With spin–orbit coupling and the spins along c, the gap is 1.87 eV. The shifts are those of like states in self-consistent r²SCAN+U, at the edges' k-points and others near them in energy. That run has a U of 4 eV, starts from the collinear filling of the d orbitals, and tries no other."]}, "run_times": {"this_property": ["Our DFT code, r²SCAN+U single point with band energies (24 atoms, 144 k-points, bands at 4 k-points, spin-polarised): 20 s on 16 vCPUs (AMD EPYC)."]}}